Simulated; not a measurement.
{"formula": "Zr5Rh6In", "space_group": "Immm", "property": "orbital make-up of the electronic states", "method": {"name": "r²SCAN, with Löwdin's projections of the states", "program": "our DFT code", "known_error": "In our tests on 61 crystals, our DFT code and VASP agreed within 0.05 eV on a centre and 1 point on a share nine times in ten, but another choice of orbitals often changes a share by 10 to 60% of itself, and typically moves a centre by 0.1 eV, or by 0.3 for an early metal's d and 0.7 for a metal's p."}, "notes": ["Our DFT code projects the states on free atoms' orbitals, made orthogonal by Löwdin's method, and our own script averages over energy, so counts and shares are approximate.", "A shell's centre is the mean energy of the middle 80% of its filled states, over all its element's atoms, and its marks are the means around their 10% and 90% points. Its count includes its share of the bonds, so a formally empty shell has one too.", "Energies are from the Fermi level, and states are counted down to −12 eV, or −17 for Zr 4d, In 5s and In 5p. A shell may have gaps between its marks, so its centre is a mean and needn't be a level. Weight in a distant band can pull a mark far out, and the centre too.", "Densities of states are of both spins, and are converged to about 5%, except beside narrow peaks and in dips. Those at the Fermi level are averaged over about 0.1 eV, so beside a steep edge they take in its tail.", "The rest of the states lies in shells that aren't named, such as most elements' outer s, or in no orbital, as between the atoms. Most metals' empty p shells aren't projected on, so their neighbours' counts and shares take in part of that weight.", "These states are calculated without spin–orbit coupling, which would split In 5p."], "structure": {"cell": {"a": 4.698, "b": 6.276, "c": 14.261}, "sites": [["Zr", "2a", 0, 0, 0], ["Zr", "4i", 0, 0, 0.3402], ["Zr", "4j", 0.5, 0, 0.1653], ["Rh", "4h", 0, 0.2625, 0.5], ["Rh", "8l", 0, 0.2477, 0.1753], ["In", "2d", 0.5, 0, 0.5]], "relaxed_in": "r²SCAN", "starting_structure": "a calculated one from the Alexandria database"}, "values": {"filled_shells": {"Zr 4d": {"electrons_per_atom": 2.9, "centre_eV": -3.13, "lower_mark_eV": -4.8, "upper_mark_eV": -0.6}, "Rh 4d": {"electrons_per_atom": 8.3, "centre_eV": -3.15, "lower_mark_eV": -4.5, "upper_mark_eV": -1.6}, "In 5s": {"electrons_per_atom": 1.1, "centre_eV": -6.77, "lower_mark_eV": -7.9, "upper_mark_eV": -2.2}, "In 5p": {"electrons_per_atom": 2.4, "centre_eV": -3.43, "lower_mark_eV": -5.3, "upper_mark_eV": -0.6}}, "states_at_the_fermi_level_per_eV_per_atom": 0.67, "mean_states_per_eV_per_atom_in_ranges_from_the_fermi_level": {"−1.5 to 0 eV": 0.48, "−0.3 to 0 eV": 0.6, "0 to 0.3 eV": 0.86, "0 to 1.5 eV": 1.0}, "shares_at_the_fermi_level_percent": {"Zr 4d": 46, "Rh 4d": 37, "In 5p": 5, "In 5s": 1, "the rest": 12}, "states_at_the_fermi_level_per_eV_per_atom_of_its_element": {"Zr 4d": 0.73, "Rh 4d": 0.5, "In 5s": 0.05, "In 5p": 0.38}}, "ground_state": {"method": "r²SCAN", "program": "our DFT code", "energy_above_hull_meV_per_atom": 59, "magnetic_order": "none"}, "notes_on_the_results": {"notes": ["Within 1.5 eV of the Fermi level the density of states, per eV and atom and averaged over about 0.1 eV, is highest (1.28) at the upper end of that range. Within 1.5 eV of the Fermi level it is lowest (0.26) at −0.95 eV.", "The remaining notes are on the crystal's structure and ground state.", "The crystal's relaxation began in space group C2/m with 12 atoms in the primitive cell, and ended within 0.03 Å of the higher symmetry of space group Immm."]}, "run_times": {"this_property": ["Our DFT code, r²SCAN single point with density of states (12 atoms, 288 k-points, 2,160-point k-mesh for the density of states): 76 s on 16 vCPUs (AMD EPYC)."]}}